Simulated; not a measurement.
{"conductor": "Ta (bcc)", "space_group": "Im-3m (229)", "shape": "a free-standing (110) film", "atoms_in_the_bare_cut's_repeat": "Ta2", "nominal_thickness_nm_at_r²SCAN's_lattice": 0.47, "series": ["The (110) films of Ta (bcc)"], "about": "The ballistic conductance counts the channels that are open along the current, with the atoms at rest. It's the most that this perfect periodic structure could pass, with ideal contacts, and isn't a resistivity: a real line conducts far less once it's longer than a mean free path, and roughness can scatter its surface's states most.", "method": "Plane-wave PAW DFT in VASP, in r²SCAN, PBEsol, RPBE and PBEsol+SOC, at 450 eV, with the datasets Ta_pv, about 15 Å of vacuum and no dipole correction. The structure is r²SCAN's, and in PBEsol and RPBE it's scaled evenly to that method's own bulk volume, without being relaxed again. PBEsol+SOC adds spin–orbit coupling to PBEsol's converged potential, without further self-consistency. The self-consistent run, which gives the work function, has a Gaussian smearing of 0.06 eV, and k-points that span 60 Å or more. In its fixed potential we took the bands and their slopes at 835 k-points in r²SCAN, on a mesh that is 2 times as fine near the Fermi level. Our own script then continued each level linearly across its cell of that mesh, found the chemical potential at 300 K, and averaged the number of open channels over the electrons' energies. The bulk's values are calculated likewise, along the same direction. The nominal thickness is that of a layer that holds the conductor's atoms at the bulk's mean volume for an atom. The excess energy is at 0 K, over as much of the bulk crystal as its atoms make. 1 fΩ m² is 10⁻¹⁵ Ω m², and one quantum is 77.5 µS.", "structure_found_by": "It's a flat cut through the crystal. It keeps r²SCAN's bulk lattice along its plane, in the shortest repeat. PBEsol relaxed all its atoms, both as cut and from a shaken start with no symmetry. The shaken one ended no lower, to within 3 meV, so r²SCAN then relaxed the other. Longer repeats and other packings weren't searched, so it needn't be the lowest form, and a real film might reconstruct or break up. r²SCAN's relaxation has 0.1 eV of smearing, and k-points that span 40 Å or more. With those it also tried a start with parallel moments and one with mixed signs. No moment of 0.1 μB stayed that lowers the cell by 3 meV, so the final runs start with no spin.", "tests": "Our sums gave free electrons' exact conductance within 1% in one, two and three dimensions, but they can miscount at a node or a small gap, usually upwards, unless the mesh there is very fine. Several metals' bulk conductances are within about 1% of those that a second code, our DFT code, gave by another method, and CoSi's and CuAl2's within 3%. A finer mesh moved most tested bulks' by at most about 1%. In seven films, of Cu, Ru, Mo, NiAl, MoP, CoSi and NbAs, a cutoff of 600 eV, 5 Å more vacuum, denser k-points or a finer mesh for the bands moved r²SCAN's conductance by at most 1.1%, its excess energy by 0.4% and its work function by 0.03 eV (0.7%). ", "lab_check": "The conductance hasn't been checked against measurements. The work functions missed our check, on 24 clean faces of ten elements, in films of 1.5 nm or more, against Derry, Kern and Worth's recommended values (as arXiv:1902.07811 quotes them). On average r²SCAN's were 0.28 eV (5.9%) off, PBEsol's 0.20 eV (4.2%) and RPBE's 0.41 eV (8.7%), mostly too low, where our mark was 5%. Their changes between faces were 38 to 43% off, against a mark of 35%, though about 89% had the right sign.", "results": {"r²SCAN": {"ballistic_conductance_along": {"[1-1-1]": {"in_quanta_of_2e2_over_h_per_nm_of_width": 10.5, "per_area_of_the_cross_section_per_fOhm_m2": 1.73, "the_bulk's_per_fOhm_m2": 1.71, "over_the_bulk's": 1.02, "quanta_with_the_chemical_potential_shifted_by_eV": {"-0.2": 10.1, "-0.1": 10.4, "+0.1": 9.92, "+0.2": 9.52}, "conductivity_over_the_bulk's_if_all_states_had_one_lifetime": 0.876}, "[001]": {"in_quanta_of_2e2_over_h_per_nm_of_width": 13.7, "per_area_of_the_cross_section_per_fOhm_m2": 2.27, "the_bulk's_per_fOhm_m2": 1.76, "over_the_bulk's": 1.29, "quanta_with_the_chemical_potential_shifted_by_eV": {"-0.2": 13.2, "-0.1": 13.8, "+0.1": 12.7, "+0.2": 11.4}, "conductivity_over_the_bulk's_if_all_states_had_one_lifetime": 1.27}}, "density_of_states_at_the_chemical_potential_per_eV_and_atom_of_the_conductor": 1.62, "the_bulk's_density_of_states": 1.22, "work_function_eV": 4.67, "excess_energy_eV_per_atom": 1.245, "excess_energy_per_nominal_surface_J_m2": 2.58}, "PBEsol": {"lengths_scaled_by": 0.992, "ballistic_conductance_along": {"[1-1-1]": {"in_quanta_of_2e2_over_h_per_nm_of_width": 10.5, "per_area_of_the_cross_section_per_fOhm_m2": 1.76, "the_bulk's_per_fOhm_m2": 1.8, "over_the_bulk's": 0.977, "quanta_with_the_chemical_potential_shifted_by_eV": {"-0.2": 10.2, "-0.1": 10.5, "+0.1": 10.3, "+0.2": 9.78}, "conductivity_over_the_bulk's_if_all_states_had_one_lifetime": 0.853}, "[001]": {"in_quanta_of_2e2_over_h_per_nm_of_width": 13.6, "per_area_of_the_cross_section_per_fOhm_m2": 2.27, "the_bulk's_per_fOhm_m2": 1.85, "over_the_bulk's": 1.23, "quanta_with_the_chemical_potential_shifted_by_eV": {"-0.2": 13.3, "-0.1": 13.9, "+0.1": 12.8, "+0.2": 11.4}, "conductivity_over_the_bulk's_if_all_states_had_one_lifetime": 1.2}}, "density_of_states_at_the_chemical_potential_per_eV_and_atom_of_the_conductor": 1.66, "the_bulk's_density_of_states": 1.26, "work_function_eV": 4.69, "excess_energy_eV_per_atom": 1.247, "excess_energy_per_nominal_surface_J_m2": 2.62}, "RPBE": {"lengths_scaled_by": 1.0092, "ballistic_conductance_along": {"[1-1-1]": {"in_quanta_of_2e2_over_h_per_nm_of_width": 10.5, "per_area_of_the_cross_section_per_fOhm_m2": 1.72, "the_bulk's_per_fOhm_m2": 1.69, "over_the_bulk's": 1.02, "quanta_with_the_chemical_potential_shifted_by_eV": {"-0.2": 10.1, "-0.1": 10.5, "+0.1": 9.89, "+0.2": 9.35}, "conductivity_over_the_bulk's_if_all_states_had_one_lifetime": 0.881}, "[001]": {"in_quanta_of_2e2_over_h_per_nm_of_width": 13.7, "per_area_of_the_cross_section_per_fOhm_m2": 2.25, "the_bulk's_per_fOhm_m2": 1.74, "over_the_bulk's": 1.29, "quanta_with_the_chemical_potential_shifted_by_eV": {"-0.2": 13.0, "-0.1": 13.8, "+0.1": 12.5, "+0.2": 11.0}, "conductivity_over_the_bulk's_if_all_states_had_one_lifetime": 1.24}}, "density_of_states_at_the_chemical_potential_per_eV_and_atom_of_the_conductor": 1.78, "the_bulk's_density_of_states": 1.33, "work_function_eV": 4.45, "excess_energy_eV_per_atom": 1.105, "excess_energy_per_nominal_surface_J_m2": 2.25}, "PBEsol+SOC": {"lengths_scaled_by": 0.992, "ballistic_conductance_along": {"[1-1-1]": {"in_quanta_of_2e2_over_h_per_nm_of_width": 10.0, "per_area_of_the_cross_section_per_fOhm_m2": 1.68, "the_bulk's_per_fOhm_m2": 1.81, "over_the_bulk's": 0.925, "quanta_with_the_chemical_potential_shifted_by_eV": {"-0.2": 9.93, "-0.1": 10.3, "+0.1": 9.89, "+0.2": 9.44}, "conductivity_over_the_bulk's_if_all_states_had_one_lifetime": 0.778}, "[001]": {"in_quanta_of_2e2_over_h_per_nm_of_width": 13.2, "per_area_of_the_cross_section_per_fOhm_m2": 2.21, "the_bulk's_per_fOhm_m2": 1.86, "over_the_bulk's": 1.18, "quanta_with_the_chemical_potential_shifted_by_eV": {"-0.2": 13.3, "-0.1": 13.8, "+0.1": 12.4, "+0.2": 10.9}, "conductivity_over_the_bulk's_if_all_states_had_one_lifetime": 1.17}}, "density_of_states_at_the_chemical_potential_per_eV_and_atom_of_the_conductor": 1.51, "the_bulk's_density_of_states": 1.3}}, "agreement_on_the_conductance_per_area": {"[1-1-1]": {"range_across_methods_as_percent_of_their_mean": 5, "it_is": "within 3% of the bulk's in at least one method"}, "[001]": {"range_across_methods_as_percent_of_their_mean": 3, "it_is": "above the bulk's in every method"}}, "inside_the_film": {"about": "In r²SCAN. The shares of the conductance along [1-1-1] weigh each state by its projections on the atoms' spheres, which favour d orbitals.", "layers": 2, "spacings_of_the_top_layers_in_the_bulk_and_here_A": [[2.34, 2.132]], "percent_of_the_conductance_by_layer_from_the_top": [["Ta", 50.0], ["Ta", 50.0]]}, "structure_in_r²SCAN": {"repeat_A": [[2.8655, 0.0, 0.0], [-0.9551, 2.7016, 0.0]], "currents'_directions": {"[1-1-1]": [1.0, 0.0, 0.0], "[001]": [0.577, 0.816, 0.0]}, "atoms_A": [["Ta", 0.955, 1.351, 7.584], ["Ta", 0.0, 0.0, 9.716]]}, "run_times": ["r²SCAN relaxation of a bulk crystal, in VASP, 2 runs (1 atoms): 11 to 31 s each on 16 vCPUs (AMD EPYC, Intel Xeon).", "r²SCAN bands of a bulk crystal, in VASP (1 atoms): 319 s on 16 vCPUs (Intel Xeon).", "PBEsol relaxation of a bulk crystal, in VASP, 2 runs (1 atoms): 5 to 12 s each on 16 vCPUs (AMD EPYC, Intel Xeon).", "PBEsol bands of a bulk crystal, in VASP (1 atoms): 77 s on 16 vCPUs (AMD EPYC).", "RPBE relaxation of a bulk crystal, in VASP, 2 runs (1 atoms): 8 to 14 s each on 16 vCPUs (AMD EPYC).", "RPBE bands of a bulk crystal, in VASP (1 atoms): 88 s on 16 vCPUs (AMD EPYC).", "PBEsol bands with spin–orbit coupling of a bulk crystal, in VASP (1 atoms): 309 s on 16 vCPUs (Intel Xeon).", "PBEsol relaxation of a film, in VASP, 2 runs (2 atoms): 39 to 62 s each on 16 vCPUs (AMD EPYC, Intel Xeon).", "r²SCAN relaxation of a film, in VASP (2 atoms): 99 s on 16 vCPUs (AMD EPYC).", "r²SCAN single point of a film, in VASP, 2 runs (2 atoms): 136 to 205 s each on 16 vCPUs (AMD EPYC).", "r²SCAN bands of a film, in VASP (2 atoms): 602 s on 16 vCPUs (Intel Xeon).", "r²SCAN single point of a bulk crystal, in VASP (1 atoms): 79 s on 16 vCPUs (AMD EPYC).", "PBEsol bands of a film, in VASP (2 atoms): 140 s on 16 vCPUs (AMD EPYC).", "PBEsol single point of a bulk crystal, in VASP (1 atoms): 53 s on 16 vCPUs (AMD EPYC).", "RPBE bands of a film, in VASP (2 atoms): 262 s on 16 vCPUs (AMD EPYC).", "RPBE single point of a bulk crystal, in VASP (1 atoms): 39 s on 16 vCPUs (AMD EPYC).", "PBEsol bands with spin–orbit coupling of a film, in VASP (2 atoms): 663 s on 16 vCPUs (AMD EPYC)."]}